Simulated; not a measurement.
{"material": "β-AlGaO₃/β-Al₀.₂₅Ga₁.₇₅O₃ on β-Al₀.₂₅Ga₁.₇₅O₃(001)", "family": "junctions of β-Ga₂O₃'s alloys", "design": {"substrate": "beta-Al0.25Ga1.75O3", "face": "001", "first": "beta-AlGaO3", "second": "beta-Al0.25Ga1.75O3"}, "junction": "β-AlGaO₃/β-Al₀.₂₅Ga₁.₇₅O₃ on β-Al₀.₂₅Ga₁.₇₅O₃(001)", "structure": "β-gallia", "substrate": "β-Al₀.₂₅Ga₁.₇₅O₃", "face": "(001)", "method": {"program": "dft", "version": "0.2.0 for most permittivities and relaxations of superlattices", "settings": "PAW at 520 eV. Each layer is relaxed in r²SCAN as a strained bulk crystal. Its band edges are those of a dielectric-dependent hybrid, which is PBE0 with its share of exact exchange set once to the inverse of the layer's electronic permittivity in r²SCAN. r²SCAN adds the shifts from a finer k-mesh and from spin–orbit coupling. The potentials at the atoms of an r²SCAN superlattice line up the two layers, whose middles are held while the interfaces relax, and the barriers are the mean of its two interfaces'."}, "check_against_measurements": {"summary": "The barrier for electrons was compared with 10 measured junctions of β-(Al,Ga)₂O₃ on β-Ga₂O₃ (Bhuiyan et al., 2020, 2021 and 2023; Wakabayashi et al., 2018), each a valence offset from photoemission plus measured gaps, with up to 52% Al, which was rounded to eighths. Its mean error was 0.07 eV in a value and 0.12 eV in a change between two junctions, but nine of the ten come from one laboratory and are uncertain by 0.15 to 0.2 eV, and four are on (100), which isn't offered here since its calculated value depends by up to 0.2 eV on where the alloy's cell is cut. The barrier for holes, on which the type of alignment rests, failed its check, and the face's effect, alloys with In or more Al, other substrates and the gaps are unchecked.", "properties": {"barrier for electrons": {"bar": "met", "least_change_taken_as_resolved": "0.2 eV"}}, "failed": {"barrier for holes": "an error in a change of 0.133 eV, against a bar of 0.06 and 0.125 for predicting no change"}}, "warnings": "An alloy is one small ordered cell, the interfaces are undoped, and the atoms don't vibrate. Whether a layer could be grown, or would relax its strain, separate or take another structure, is untested.", "definitions": "The barrier for electrons is the second layer's conduction edge less the first's, and that for holes is the first's valence edge less the second's. Of the four methods, the last is the result, and the only one that the check against measurements speaks of. The substrate only sets the lattice in the plane. Strain is positive under tension, against a lattice that in an alloy is interpolated linearly between calculated ones.", "barriers_from_the_first_layer_into_the_second_eV": {"r²SCAN": {"electrons": -0.669, "holes": 0.1}, "HSE06": {"electrons": -0.635, "holes": 0.08}, "dielectric-dependent hybrid": {"electrons": -0.732, "holes": -0.085}, "that hybrid with spin–orbit coupling": {"electrons": -0.732, "holes": -0.085}}, "calculated_alignment": "between straddling and staggered, as one barrier is under 0.1 eV", "layers": [{"material": "β-AlGaO₃", "is_an_ordered_model_of_an_alloy": true, "strains_along_the_cell_vectors_in_the_plane_percent": [1.39, 1.65], "principal_strains_in_the_plane_percent": [1.39, 1.65], "strain_along_the_growth_percent": -0.97, "mean_bonds_A": {"Al–O": 1.947, "Ga–O in tetrahedra": 1.851}, "electronic_permittivity_r2scan": 3.36, "share_of_exact_exchange": 0.297, "orbitals_of_the_edges_r2scan": {"valence": {"O 2p": 0.981, "Ga 4p": 0.009}, "conduction": {"O 2s": 0.307, "O 2p": 0.056, "Al 3s": 0.206, "Ga 4s": 0.427}}, "gap_eV": {"r²SCAN": 3.768, "HSE06": 4.893, "dielectric-dependent hybrid": 6.113, "that hybrid with spin–orbit coupling": 6.114}, "structure_before_relaxing_A": {"symbols": ["O", "O", "O", "O", "O", "O", "O", "O", "O", "O", "O", "O", "Al", "Al", "Al", "Al", "Ga", "Ga", "Ga", "Ga"], "cell": [[12.198, 0.0, 0.0], [0.0, 3.023, 0.0], [-1.363095, 0.0, 5.496079]], "positions": [[1.86273, 0.0, 0.604569], [7.96173, 1.5115, 0.604569], [5.699893, 0.0, 1.412492], [11.798893, 1.5115, 1.412492], [9.492074, 0.0, 2.401786], [3.393074, 1.5115, 2.401786], [1.342832, 0.0, 3.094292], [7.441832, 1.5115, 3.094292], [5.135013, 0.0, 4.083587], [-0.963987, 1.5115, 4.083587], [8.972176, 0.0, 4.89151], [2.873176, 1.5115, 4.89151], [7.622668, 0.0, 1.725769], [1.523668, 1.5115, 1.725769], [3.212237, 0.0, 3.77031], [9.311237, 1.5115, 3.77031], [10.820746, 0.0, 1.126696], [4.721746, 1.5115, 1.126696], [0.01416, 0.0, 4.369383], [6.11316, 1.5115, 4.369383]]}, "structure_after_relaxing_A": {"symbols": ["O", "O", "O", "O", "O", "O", "O", "O", "O", "O", "O", "O", "Al", "Al", "Al", "Al", "Ga", "Ga", "Ga", "Ga"], "cell": [[12.198, 0.0, 0.0], [0.0, 3.023, 0.0], [-1.43253, 0.0, 5.492399]], "positions": [[1.799682, 0.0, 0.635936], [7.898682, 1.5115, 0.635936], [5.748732, 0.0, 1.43948], [11.847732, 1.5115, 1.43948], [9.422649, -0.0, 2.391968], [3.323649, 1.5115, 2.391968], [1.342821, 0.0, 3.100431], [7.441821, 1.5115, 3.100431], [5.016738, -0.0, 4.052919], [-1.082262, 1.5115, 4.052919], [8.965788, 0.0, 4.856462], [2.866788, 1.5115, 4.856462], [7.59958, 0.0, 1.737063], [1.50058, 1.5115, 1.737063], [3.16589, -0.0, 3.755336], [9.26489, 1.5115, 3.755336], [10.828073, 0.0, 1.144033], [4.729073, 1.5115, 1.144033], [-0.062603, -0.0, 4.348366], [6.036397, 1.5115, 4.348366]]}}, {"material": "β-Al₀.₂₅Ga₁.₇₅O₃", "is_an_ordered_model_of_an_alloy": true, "strains_along_the_cell_vectors_in_the_plane_percent": [0.0, 0.0], "principal_strains_in_the_plane_percent": [0.0, 0.0], "strain_along_the_growth_percent": -0.02, "mean_bonds_A": {"Al–O": 1.944, "Ga–O": 1.994, "Ga–O in tetrahedra": 1.844}, "electronic_permittivity_r2scan": 3.66, "share_of_exact_exchange": 0.273, "orbitals_of_the_edges_r2scan": {"valence": {"O 2p": 0.985, "Ga 4p": 0.006, "Ga 3d": 0.006}, "conduction": {"O 2s": 0.314, "O 2p": 0.026, "Al 3s": 0.04, "Ga 4s": 0.607, "Ga 4p": 0.013}}, "gap_eV": {"r²SCAN": 3.199, "HSE06": 4.338, "dielectric-dependent hybrid": 5.296, "that hybrid with spin–orbit coupling": 5.297}, "structure_before_relaxing_A": {"symbols": ["O", "O", "O", "O", "O", "O", "O", "O", "O", "O", "O", "O", "Al", "Ga", "Ga", "Ga", "Ga", "Ga", "Ga", "Ga"], "cell": [[12.198, 0.0, 0.0], [0.0, 3.023, 0.0], [-1.383838, 0.0, 5.617047]], "positions": [[1.860448, 0.0, 0.617875], [7.959448, 1.5115, 0.617875], [5.694562, 0.0, 1.443581], [11.793562, 1.5115, 1.443581], [9.483009, 0.0, 2.45465], [3.384009, 1.5115, 2.45465], [1.331153, 0.0, 3.162398], [7.430153, 1.5115, 3.162398], [5.1196, 0.0, 4.173466], [-0.9794, 1.5115, 4.173466], [8.953714, 0.0, 4.999172], [2.854714, 1.5115, 4.999172], [7.616155, 0.0, 1.763753], [1.517155, 1.5115, 1.763753], [3.198007, 0.0, 3.853294], [9.297007, 1.5115, 3.853294], [10.816493, 0.0, 1.151495], [4.717493, 1.5115, 1.151495], [-0.002331, 0.0, 4.465552], [6.096669, 1.5115, 4.465552]]}, "structure_after_relaxing_A": {"symbols": ["O", "O", "O", "O", "O", "O", "O", "O", "O", "O", "O", "O", "Al", "Ga", "Ga", "Ga", "Ga", "Ga", "Ga", "Ga"], "cell": [[12.198, 0.0, 0.0], [0.0, 3.023, 0.0], [-1.392654, 0.0, 5.615972]], "positions": [[1.8468, -0.0, 0.60522], [7.918745, 1.5115, 0.66678], [5.764301, 0.0, 1.457642], [11.782381, 1.5115, 1.432715], [9.418602, -0.0, 2.414952], [3.397301, 1.5115, 2.453494], [1.335237, 0.0, 3.164698], [7.413583, 1.5115, 3.123184], [5.131485, 0.0, 4.188862], [-1.013173, 1.5115, 4.158635], [8.913346, -0.0, 4.986986], [2.871451, 1.5115, 5.023259], [7.596848, -0.0, 1.773062], [1.50402, 1.5115, 1.763857], [3.229262, 0.0, 3.862202], [9.281853, 1.5115, 3.82525], [10.782343, -0.0, 1.141464], [4.758623, 1.5115, 1.17413], [-0.010473, -0.0, 4.452689], [6.130927, 1.5115, 4.490641]]}}], "superlattice": {"thicknesses_A": {"β-Al₀.₂₅Ga₁.₇₅O₃": 14.0, "β-AlGaO₃": 13.7}, "atoms_held": [1, 4, 7, 10, 13, 16, 19, 21, 23, 25, 26, 28, 31, 34, 37, 39, 41, 44, 46, 48, 51, 53, 54, 56, 58, 60, 63, 66, 69, 72, 75, 78, 80, 82, 85, 88, 91, 93, 95, 98], "structure_before_relaxing_A": {"symbols": ["O", "O", "O", "O", "O", "O", "O", "O", "O", "O", "O", "O", "O", "O", "O", "O", "O", "O", "O", "O", "O", "O", "O", "O", "O", "O", "O", "O", "O", "O", "Al", "Al", "Al", "Ga", "Ga", "Ga", "Ga", "Ga", "Ga", "Ga", "Ga", "Ga", "Ga", "Ga", "Ga", "Ga", "Ga", "Ga", "Ga", "Ga", "O", "O", "O", "O", "O", "O", "O", "O", "O", "O", "O", "O", "O", "O", "O", "O", "O", "O", "O", "O", "O", "O", "O", "O", "O", "O", "O", "O", "O", "O", "Al", "Al", "Al", "Al", "Al", "Al", "Al", "Al", "Al", "Al", "Ga", "Ga", "Ga", "Ga", "Ga", "Ga", "Ga", "Ga", "Ga", "Ga"], "cell": [[12.198, 0.0, 0.0], [0.0, 3.023, 0.0], [5.13504, 0.0, 27.770928]], "positions": [[1.8468, 0.0, 0.60522], [12.652146, 0.0, 6.221192], [11.259492, 0.0, 11.837164], [7.918745, 1.5115, 0.66678], [6.526091, 1.5115, 6.282752], [5.133437, 1.5115, 11.898724], [5.764301, 0.0, 1.457642], [4.371647, 0.0, 7.073614], [2.978993, 0.0, 12.689586], [11.782381, 1.5115, 1.432715], [10.389727, 1.5115, 7.048687], [8.997073, 1.5115, 12.664659], [9.418602, 0.0, 2.414952], [8.025948, 0.0, 8.030924], [6.633294, 0.0, 13.646896], [3.397301, 1.5115, 2.453494], [2.004647, 1.5115, 8.069466], [12.809993, 1.5115, 13.685438], [1.335237, 0.0, 3.164698], [12.140583, 0.0, 8.78067], [7.413583, 1.5115, 3.123184], [6.020929, 1.5115, 8.739156], [5.131485, 0.0, 4.188862], [3.738831, 0.0, 9.804834], [11.184827, 1.5115, 4.158635], [9.792173, 1.5115, 9.774607], [8.913346, 0.0, 4.986986], [7.520692, 0.0, 10.602958], [2.871451, 1.5115, 5.023259], [13.676797, 1.5115, 10.639231], [7.596848, 0.0, 1.773062], [6.204194, 0.0, 7.389034], [4.81154, 0.0, 13.005006], [1.50402, 1.5115, 1.763857], [12.309366, 1.5115, 7.379829], [10.916712, 1.5115, 12.995801], [3.229262, 0.0, 3.862202], [1.836608, 0.0, 9.478174], [9.281853, 1.5115, 3.82525], [7.889199, 1.5115, 9.441222], [10.782343, 0.0, 1.141464], [9.389689, 0.0, 6.757436], [7.997035, 0.0, 12.373408], [4.758623, 1.5115, 1.17413], [3.365969, 1.5115, 6.790102], [14.171315, 1.5115, 12.406074], [12.187527, 0.0, 4.452689], [10.794873, 0.0, 10.068661], [6.130927, 1.5115, 4.490641], [4.738273, 1.5115, 10.106613], [9.799782, 0.0, 17.422066], [8.367252, 0.0, 22.914465], [3.700782, 1.5115, 17.422066], [14.466252, 1.5115, 22.914465], [13.748832, 0.0, 18.22561], [12.316302, 0.0, 23.718009], [7.649832, 1.5115, 18.22561], [6.217302, 1.5115, 23.718009], [5.224749, 0.0, 19.178098], [15.990219, 0.0, 24.670497], [11.323749, 1.5115, 19.178098], [9.891219, 1.5115, 24.670497], [10.775451, 0.0, 14.394162], [9.342921, 0.0, 19.886561], [7.910391, 0.0, 25.37896], [4.676451, 1.5115, 14.394162], [15.441921, 1.5115, 19.886561], [14.009391, 1.5115, 25.37896], [14.449368, 0.0, 15.34665], [13.016838, 0.0, 20.839049], [11.584308, 0.0, 26.331448], [8.350368, 1.5115, 15.34665], [6.917838, 1.5115, 20.839049], [5.485308, 1.5115, 26.331448], [6.200418, 0.0, 16.150193], [4.767888, 0.0, 21.642592], [15.533358, 0.0, 27.134991], [12.299418, 1.5115, 16.150193], [10.866888, 1.5115, 21.642592], [9.434358, 1.5115, 27.134991], [15.59968, 0.0, 18.523193], [14.16715, 0.0, 24.015592], [9.50068, 1.5115, 18.523193], [8.06815, 1.5115, 24.015592], [12.59852, 0.0, 15.049067], [11.16599, 0.0, 20.541466], [9.73346, 0.0, 26.033865], [6.49952, 1.5115, 15.049067], [5.06699, 1.5115, 20.541466], [15.83246, 1.5115, 26.033865], [6.630173, 0.0, 17.930163], [5.197643, 0.0, 23.422562], [12.729173, 1.5115, 17.930163], [11.296643, 1.5115, 23.422562], [9.370027, 0.0, 15.642097], [7.937497, 0.0, 21.134496], [6.504967, 0.0, 26.626895], [3.271027, 1.5115, 15.642097], [14.036497, 1.5115, 21.134496], [12.603967, 1.5115, 26.626895]]}, "structure_after_relaxing_A": {"symbols": ["O", "O", "O", "O", "O", "O", "O", "O", "O", "O", "O", "O", "O", "O", "O", "O", "O", "O", "O", "O", "O", "O", "O", "O", "O", "O", "O", "O", "O", "O", "Al", "Al", "Al", "Ga", "Ga", "Ga", "Ga", "Ga", "Ga", "Ga", "Ga", "Ga", "Ga", "Ga", "Ga", "Ga", "Ga", "Ga", "Ga", "Ga", "O", "O", "O", "O", "O", "O", "O", "O", "O", "O", "O", "O", "O", "O", "O", "O", "O", "O", "O", "O", "O", "O", "O", "O", "O", "O", "O", "O", "O", "O", "Al", "Al", "Al", "Al", "Al", "Al", "Al", "Al", "Al", "Al", "Ga", "Ga", "Ga", "Ga", "Ga", "Ga", "Ga", "Ga", "Ga", "Ga"], "cell": [[12.198, 0.0, 0.0], [0.0, 3.023, 0.0], [5.13504, 0.0, 27.770928]], "positions": [[1.848645, -0.0, 0.605409], [12.652146, 0.0, 6.221192], [11.262023, 0.0, 11.836571], [7.902772, 1.5115, 0.661605], [6.526091, 1.5115, 6.282752], [5.143806, 1.5115, 11.900436], [5.755957, -0.0, 1.461076], [4.371647, 0.0, 7.073614], [2.989248, 0.0, 12.691041], [11.783371, 1.5115, 1.453401], [10.389727, 1.5115, 7.048687], [8.999337, 1.5115, 12.655977], [9.414872, -0.0, 2.407475], [8.025948, 0.0, 8.030924], [6.635767, 0.0, 13.67406], [3.397274, 1.5115, 2.448551], [2.004647, 1.5115, 8.069466], [12.805713, 1.5115, 13.697995], [1.33777, -0.0, 3.168462], [12.140583, 0.0, 8.78067], [7.412546, 1.5115, 3.122905], [6.020929, 1.5115, 8.739156], [5.131354, 0.0, 4.192427], [3.738831, 0.0, 9.804834], [11.182747, 1.5115, 4.16483], [9.792173, 1.5115, 9.774607], [8.913346, 0.0, 4.986986], [7.518826, -0.0, 10.606543], [2.871451, 1.5115, 5.023259], [13.679117, 1.5115, 10.643398], [7.587836, -0.0, 1.7746], [6.204194, 0.0, 7.389034], [4.827885, 0.0, 13.005312], [1.502963, 1.5115, 1.767362], [12.309366, 1.5115, 7.379829], [10.917144, 1.5115, 12.991511], [3.230925, -0.0, 3.8602], [1.836608, 0.0, 9.478174], [9.282, 1.5115, 3.822113], [7.889199, 1.5115, 9.441222], [10.787688, -0.0, 1.1387], [9.389689, 0.0, 6.757436], [7.98847, 0.0, 12.380177], [4.751948, 1.5115, 1.158684], [3.365969, 1.5115, 6.790102], [14.167822, 1.5115, 12.411329], [12.187527, 0.0, 4.452689], [10.794035, 0.0, 10.066997], [6.130927, 1.5115, 4.490641], [4.739128, 1.5115, 10.106329], [9.792915, -0.0, 17.418512], [8.367252, 0.0, 22.914465], [3.704768, 1.5115, 17.42193], [14.466252, 1.5115, 22.914465], [13.748832, 0.0, 18.22561], [12.314707, 0.0, 23.715887], [7.649832, 1.5115, 18.22561], [6.218311, 1.5115, 23.723075], [5.224749, 0.0, 19.178098], [15.989373, -0.0, 24.668617], [11.323749, 1.5115, 19.178098], [9.89511, 1.5115, 24.675403], [10.775786, 0.0, 14.410478], [9.342921, 0.0, 19.886561], [7.915215, 0.0, 25.379397], [4.668661, 1.5115, 14.374234], [15.441921, 1.5115, 19.886561], [14.005035, 1.5115, 25.378258], [14.465049, 0.0, 15.344053], [13.016838, 0.0, 20.839049], [11.595834, 0.0, 26.342033], [8.344379, 1.5115, 15.323122], [6.917838, 1.5115, 20.839049], [5.476859, 1.5115, 26.337656], [6.198712, -0.0, 16.142007], [4.767888, 0.0, 21.642592], [15.516098, -0.0, 27.125809], [12.310525, 1.5115, 16.148581], [10.866888, 1.5115, 21.642592], [9.451457, 1.5115, 27.146468], [15.59968, 0.0, 18.523193], [14.162465, -0.0, 24.016865], [9.50068, 1.5115, 18.523193], [8.074061, 1.5115, 24.018065], [12.616687, 0.0, 15.047543], [11.16599, 0.0, 20.541466], [9.743357, -0.0, 26.046556], [6.489856, 1.5115, 15.034065], [5.06699, 1.5115, 20.541466], [15.823774, 1.5115, 26.029579], [6.627888, -0.0, 17.925766], [5.197643, 0.0, 23.422562], [12.730088, 1.5115, 17.929598], [11.296643, 1.5115, 23.422562], [9.356765, 0.0, 15.639901], [7.937497, 0.0, 21.134496], [6.500725, -0.0, 26.611421], [3.280087, 1.5115, 15.639643], [14.036497, 1.5115, 21.134496], [12.613619, 1.5115, 26.649096]]}}, "run_times": ["r²SCAN relaxation of a strained layer in the DFT code, 2 runs (20 atoms): 27 to 36 s each on 16 vCPUs (AMD EPYC, Intel Xeon).", "r²SCAN bands and permittivity of a strained layer in the DFT code, 2 runs (20 atoms): 70 to 87 s each on 16 vCPUs (AMD EPYC).", "r²SCAN, HSE06, dielectric-dependent hybrid and spin–orbit levels of a strained layer in the DFT code, 2 runs (20 atoms): 44 to 97 s each on 16 vCPUs (AMD EPYC).", "r²SCAN relaxation of the superlattice (100 atoms): 87 s on 16 vCPUs (AMD EPYC)."]}